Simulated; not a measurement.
{"series": "A molecule breaks one of a surface atom's bonds (the etchant: H₂O; the surface: amorphous Si₃N₄ with 4.3 NH₂ and 4.3 NH per nm²; the site: 3; the bond: to *N (a back bond); the atom's end groups: (OH); the atom's bonds to the solid: 3)", "what_changes": "the proton's relay", "about": "These values are gathered from the members' own records, and the series may have further members that aren't given here. A pair of members is compared in the methods that have both. The methods disagree on it if two put it in opposite orders, each by more than any stated margin, and it's otherwise too close to tell if one is within that margin. Signs are counted likewise. A percentage is null where the mean size is within the margin. Agreement between methods doesn't show that they're right.", "quantities": [{"quantity": "the barrier from the lowest earlier minimum on the surface to the saddle, in eV"}, {"quantity": "the largest rise on the whole way from the reactants to the products, any desorption included, in eV"}, {"quantity": "the saddle's energy from the gas, in eV"}, {"quantity": "the adsorption energy, in eV", "methods_and_checks": ["Plane-wave PAW DFT on slabs in VASP 6.6.1, with no zero-point terms. A learned potential proposed the structures, r²SCAN+rVV10 converged them, and any other method is a single point on those. Where 17 saddles from the same search were set against experiments, mostly for small molecules on silicon and metals, r²SCAN+rVV10's energy from the gas was off by 0.38 eV on average (70% of their mean size), and too low in 16. Against seven measured activation energies of eliminations from silanes, halodisilanes and germanes in the gas, r²SCAN+rVV10 with zero-point terms was off by 0.18 eV on average (8%), and missed our mark on the changes between like reactions (0.28 eV off, or about 100% of their mean size). On those molecules ωB97M-V (7%) and CCSD(T) (5%) met our marks. The highest step of one atom's removal didn't predict the measured activation energies of eight whole etches of Si and SiO₂, and missed our mark. Three of those, all by halogens or their atoms, had a stage for which no path to a stable product was found, and the other five were off by 0.8 eV on average (about 80%). These checks, and any counts of repeated searches, are from calculations in our DFT code, another code. The quickest 26 of 28 steps that were searched afresh in both codes had the same sort of outcome, though in one a search found only a part of the path. Their r²SCAN+rVV10 barriers and other energies differed by a mean 0.018 eV (under 2%), and by at most 0.05 eV but for two reaction energies (0.13 and 0.28 eV), whose searches probably found different products. The other 2 weren't compared. RPBE has no dispersion term, so can put a state that dispersion binds, as it does a large adsorbed molecule, far too high. The methods' agreement is therefore also counted without it."], "members": [{"member": "H₂O", "note": "Its own record lists a doubt.", "r²SCAN+rVV10": -1.3, "HSE06-D3(BJ)": -1.21, "rev-vdW-DF2": -1.18, "RPBE": -0.35}, {"member": "a group of the surface", "note": "Its own record lists a doubt.", "r²SCAN+rVV10": -0.69, "HSE06-D3(BJ)": -0.65, "rev-vdW-DF2": -0.62, "RPBE": -0.2}, {"member": "none", "note": "Its own record lists a doubt.", "r²SCAN+rVV10": -0.66, "HSE06-D3(BJ)": -0.61, "rev-vdW-DF2": -0.6, "RPBE": -0.13}], "agreement": {"margin": 0.03, "all methods but RPBE": {"on_each_member's_sign": {"agree": 3, "disagree": 0}, "on_each_pair's_order": {"agree": 2, "disagree": 0, "too_close_to_tell": 1}}, "all methods": {"on_each_member's_sign": {"agree": 3, "disagree": 0}, "on_each_pair's_order": {"agree": 2, "disagree": 0, "too_close_to_tell": 1}}, "HSE06-D3(BJ) against r²SCAN+rVV10": {"on_each_member's_sign": {"agree": 3, "disagree": 0}, "on_each_pair's_order": {"agree": 2, "disagree": 0, "too_close_to_tell": 1}, "mean_difference": 0.06, "mean_absolute_difference_as_percent_of_the_mean_size": 6.8, "mean_absolute_difference_in_changes_between_members_as_percent_of_their_mean_size": 7.8}, "rev-vdW-DF2 against r²SCAN+rVV10": {"on_each_member's_sign": {"agree": 3, "disagree": 0}, "on_each_pair's_order": {"agree": 2, "disagree": 0, "too_close_to_tell": 1}, "mean_difference": 0.0833, "mean_absolute_difference_as_percent_of_the_mean_size": 9.4, "mean_absolute_difference_in_changes_between_members_as_percent_of_their_mean_size": 9.4}, "RPBE against r²SCAN+rVV10": {"on_each_member's_sign": {"agree": 3, "disagree": 0}, "on_each_pair's_order": {"agree": 2, "disagree": 0, "too_close_to_tell": 1}, "mean_difference": 0.657, "mean_absolute_difference_as_percent_of_the_mean_size": 74.3, "mean_absolute_difference_in_changes_between_members_as_percent_of_their_mean_size": 71.9}}}, {"quantity": "the reaction energy, in eV", "methods_and_checks": ["Plane-wave PAW DFT on slabs in VASP 6.6.1, with no zero-point terms. A learned potential proposed the structures, r²SCAN+rVV10 converged them, and any other method is a single point on those. Where 17 saddles from the same search were set against experiments, mostly for small molecules on silicon and metals, r²SCAN+rVV10's energy from the gas was off by 0.38 eV on average (70% of their mean size), and too low in 16. Against seven measured activation energies of eliminations from silanes, halodisilanes and germanes in the gas, r²SCAN+rVV10 with zero-point terms was off by 0.18 eV on average (8%), and missed our mark on the changes between like reactions (0.28 eV off, or about 100% of their mean size). On those molecules ωB97M-V (7%) and CCSD(T) (5%) met our marks. The highest step of one atom's removal didn't predict the measured activation energies of eight whole etches of Si and SiO₂, and missed our mark. Three of those, all by halogens or their atoms, had a stage for which no path to a stable product was found, and the other five were off by 0.8 eV on average (about 80%). These checks, and any counts of repeated searches, are from calculations in our DFT code, another code. The quickest 26 of 28 steps that were searched afresh in both codes had the same sort of outcome, though in one a search found only a part of the path. Their r²SCAN+rVV10 barriers and other energies differed by a mean 0.018 eV (under 2%), and by at most 0.05 eV but for two reaction energies (0.13 and 0.28 eV), whose searches probably found different products. The other 2 weren't compared. RPBE has no dispersion term, so can put a state that dispersion binds, as it does a large adsorbed molecule, far too high. The methods' agreement is therefore also counted without it. A relay comes back unchanged, so it can't change this energy. Any differences here only show which forms of the surface and the product each case's search found."], "members": [{"member": "H₂O", "note": "Its own record lists a doubt. It's to the lowest product found. The path's own is -0.72 eV in r²SCAN+rVV10.", "r²SCAN+rVV10": -0.81, "HSE06-D3(BJ)": -0.68, "rev-vdW-DF2": -0.64, "RPBE": -0.08}, {"member": "a group of the surface", "note": "Its own record lists a doubt. It's to the lowest product found. The path's own is -0.72 eV in r²SCAN+rVV10.", "r²SCAN+rVV10": -0.81, "HSE06-D3(BJ)": -0.68, "rev-vdW-DF2": -0.64, "RPBE": -0.08}, {"member": "none", "note": "Its own record lists a doubt. It's to the lowest product found. The path's own is -0.72 eV in r²SCAN+rVV10.", "r²SCAN+rVV10": -0.81, "HSE06-D3(BJ)": -0.68, "rev-vdW-DF2": -0.64, "RPBE": -0.08}], "agreement": {"margin": 0.03, "all methods but RPBE": {"on_each_member's_sign": {"agree": 3, "disagree": 0}, "on_each_pair's_order": {"agree": 0, "disagree": 0, "too_close_to_tell": 3}}, "all methods": {"on_each_member's_sign": {"agree": 3, "disagree": 0}, "on_each_pair's_order": {"agree": 0, "disagree": 0, "too_close_to_tell": 3}}, "HSE06-D3(BJ) against r²SCAN+rVV10": {"on_each_member's_sign": {"agree": 3, "disagree": 0}, "on_each_pair's_order": {"agree": 0, "disagree": 0, "too_close_to_tell": 3}, "mean_difference": 0.13, "mean_absolute_difference_as_percent_of_the_mean_size": 16.0, "mean_absolute_difference_in_changes_between_members_as_percent_of_their_mean_size": null}, "rev-vdW-DF2 against r²SCAN+rVV10": {"on_each_member's_sign": {"agree": 3, "disagree": 0}, "on_each_pair's_order": {"agree": 0, "disagree": 0, "too_close_to_tell": 3}, "mean_difference": 0.17, "mean_absolute_difference_as_percent_of_the_mean_size": 21.0, "mean_absolute_difference_in_changes_between_members_as_percent_of_their_mean_size": null}, "RPBE against r²SCAN+rVV10": {"on_each_member's_sign": {"agree": 3, "disagree": 0}, "on_each_pair's_order": {"agree": 0, "disagree": 0, "too_close_to_tell": 3}, "mean_difference": 0.73, "mean_absolute_difference_as_percent_of_the_mean_size": 90.1, "mean_absolute_difference_in_changes_between_members_as_percent_of_their_mean_size": null}}}]}